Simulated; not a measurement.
{"material": "amorphous SiO₂/largely crystalline HfO₂ with an oxide layer of Nb, at 3.6×10¹⁴ cations/cm²", "family": "thinner and thicker dipole layers between amorphous silica and largely crystalline hafnia", "design": {"dopant": "Nb", "codopant": null, "share": 50, "cations": 4}, "added_cations_1e14_per_cm2": {"Nb": 3.63}, "method": "Learned potentials made this structure. NEP89 quenched the two films, and PET-MAD relaxed them, and then, with every mass set to 25 u, melted the middle of the stack at 5000 K, held it at 3200 K for 4.5 ps, cooled it to 1400 K in 9 ps and then to 100 K, and relaxed it. r²SCAN at 500 eV (PAW, Γ point, dipole correction) then relaxed it for up to 12 steps, towards 0.12 eV/Å. Atoms tagged 0 stayed where the potentials put them, and those tagged 2 moved as one body. The undoped stacks' and crystalline oxides' values were calculated beforehand in the DFT code, with the same PAW files. A threshold shift is the vacuum step of a blank, which is the same stack with a layer of HfO₂, less this stack's. The blank's layer has as many cations as this one. What HSE06 adds to the blank is taken from a blank with eight. No cell was tested for whether bonds still join the silica to the hafnia.", "check_against_measurements": "At this dose the method failed its check. With La, Al and Y, mean shifts from the blank were 0.165 V off, where predicting no shift gives 0.166, though the three came out in the measured order. From the stack with no layer, which wasn't the check's zero, they were 0.05 V off. The measured values were interpolated or scaled from other doses, and the other elements and quantities are unchecked at this one. No measured shift was compared for Nb.", "limits": "There is no silicon channel, gate metal or fixed charge, and the layer was put at the interface by hand. The potentials have no explicit long-range electrostatics. PET-MAD's energies favour large dipoles more than r²SCAN's do, so it probably exaggerates differences between layers. The slab's free faces can set its gap. The melt's height is fixed by an assumed volume for each oxide, which the added thickness mostly repeats.", "note": "This is one small glass. Its step scatters from glass to glass by 0.6 to 1.2 V, depending on the layer, so only the mean of many is a prediction. A state's shares are as the DFT code divides it among the atoms, and another division would give other shares.", "zero_of_the_shifts": "The blank only adds HfO₂ to HfO₂, which should shift nothing, yet its vacuum step lies 0.21 ± 0.05 V from that of the stack with no layer, for an unknown cause. So the zero of these shifts is unsure by about that much, and those from the blank were mostly more negative than the measured ones.", "threshold_shift_of_all_cells_V": {"mean": -0.245, "standard_error": 0.067, "cells": 128, "mean_from_the_stack_with_no_layer": -0.032}, "r2SCAN": {"vacuum_step_hafnia_less_silica_eV": -1.899, "slab_gap_eV": 3.734, "highest_filled_state_shares": {"O": 0.95, "Si": 0.01, "Hf": 0.02, "Nb": 0.02}, "lowest_empty_state_shares": {"O": 0.32, "Si": 0.01, "Hf": 0.09, "Nb": 0.58}, "threshold_shift_V": 0.107, "largest_force_left_eV_per_angstrom": 0.112, "dopants": {"Nb": {"effective_coordination_number": 4.67, "oxygen_bond_angstrom": 1.914, "share_of_its_oxygens_on_Si": 0.25, "share_of_its_oxygens_on_Hf": 0.56}}, "Si_O_Si_bridges": 44, "oxygens_on_one_Si": 8, "O_O_bonds": 0}, "structure_from_the_learned_potentials": {"cell_angstrom": [10.5, 10.5, 28.0], "elements": "O Si O O O O O O O O O O O Si Si Si O O Si Si O O O O Si Si O Si Si O Si O Si O O O O Si O Si Si O O O Si O O O O O Si O O O O O O O Si O Si O Si O O Si Si Si Si O O O O Hf O O O Hf O O O Hf O O Hf O O Hf Hf O O Hf O O O O Hf O O O O Hf Hf O Hf O Hf Hf O Hf O O O Hf O O Hf O O Hf O O O Hf Hf O Hf O O O O Hf Hf O O Hf O O O O O Hf O O O O O O O O O Nb O Nb Nb Nb O O", "tags": "10011000111011110011001000001110011011000111110101101001111000011100110012112122211122112221111112212122222121121222112122112111221221122111222111111111111111", "positions_angstrom": [[9.383, 9.877, 17.631], [8.002, 7.991, 5.967], [7.133, 3.147, 7.338], [7.804, 6.542, 9.36], [0.465, 4.748, 12.2], [8.863, 3.274, 5.43], [6.727, 7.056, 5.58], [1.797, 2.548, 8.417], [8.135, 6.494, 12.261], [3.072, 3.704, 12.23], [2.522, 5.847, 10.873], [3.029, 1.208, 6.503], [7.414, 9.01, 12.033], [6.438, 10.25, 11.715], [10.116, 3.494, 11.625], [2.094, 5.032, 12.216], [7.755, 9.486, 5.305], [6.931, 1.698, 5.081], [4.155, 3.072, 11.179], [3.661, 0.039, 11.58], [6.109, 5.636, 7.713], [7.339, 0.576, 7.442], [10.444, 3.475, 10.043], [2.779, 5.827, 8.319], [5.842, 5.8, 6.126], [6.678, 1.872, 8.208], [9.803, 2.257, 7.886], [6.895, 0.259, 5.883], [4.884, 9.283, 9.414], [2.346, 5.925, 13.517], [7.639, 1.021, 15.683], [10.271, 7.116, 8.098], [10.006, 3.238, 6.567], [2.171, 0.174, 12.204], [5.725, 3.296, 11.608], [5.298, 10.439, 5.885], [5.061, 5.903, 10.052], [7.156, 2.575, 11.289], [10.113, 4.796, 7.013], [2.876, 5.554, 6.719], [8.895, 7.682, 8.757], [7.184, 2.234, 9.692], [8.481, 3.422, 11.766], [6.046, 10.198, 10.115], [8.638, 7.97, 11.725], [0.359, 2.228, 12.322], [8.03, 8.326, 7.552], [3.796, 3.785, 9.765], [1.516, 6.285, 6.134], [3.912, 1.498, 10.924], [0.695, 0.758, 11.732], [4.183, 9.732, 8.051], [7.207, 1.129, 12.027], [0.881, 2.665, 5.918], [4.234, 6.1, 5.995], [9.232, 8.336, 10.227], [4.683, 4.656, 15.104], [3.669, 9.307, 10.505], [3.538, 5.383, 9.702], [3.01, 3.944, 6.526], [10.464, 6.344, 6.674], [6.355, 4.455, 5.311], [4.367, 0.51, 7.088], [6.955, 2.29, 15.007], [0.515, 0.91, 10.089], [6.207, 6.487, 9.069], [2.219, 2.569, 6.837], [7.271, 3.165, 5.725], [0.376, 2.233, 9.12], [5.658, 7.984, 8.934], [9.401, 7.14, 5.668], [5.075, 1.674, 7.991], [3.694, 7.273, 15.522], [9.104, 10.133, 22.491], [4.985, 10.228, 12.508], [9.759, 8.014, 12.953], [5.604, 8.669, 21.098], [9.222, 5.836, 18.821], [2.104, 0.892, 20.911], [2.104, 3.418, 21.099], [7.354, 0.926, 22.867], [7.521, 8.757, 17.484], [3.866, 4.844, 18.45], [8.259, 4.389, 18.029], [7.353, 7.551, 21.387], [3.852, 6.177, 22.858], [4.182, 10.206, 18.421], [3.611, 8.671, 17.213], [2.104, 10.134, 22.492], [3.855, 8.985, 22.918], [9.102, 0.887, 20.908], [5.642, 1.108, 18.706], [8.416, 1.86, 16.93], [9.08, 7.262, 17.383], [1.987, 7.266, 17.276], [7.285, 7.206, 19.205], [3.731, 3.609, 16.548], [3.854, 0.927, 22.862], [2.104, 8.668, 21.1], [3.356, 2.324, 14.842], [5.604, 6.144, 20.906], [2.103, 5.816, 18.718], [3.854, 2.302, 21.392], [9.104, 3.412, 21.102], [5.604, 4.886, 22.488], [7.351, 3.737, 22.917], [3.852, 7.553, 21.389], [7.18, 3.687, 16.5], [7.353, 8.985, 22.914], [1.607, 6.387, 15.25], [3.876, 2.059, 19.35], [0.355, 3.734, 22.917], [6.752, 10.359, 16.399], [5.605, 10.136, 22.491], [9.105, 8.664, 21.099], [0.351, 6.175, 22.867], [8.932, 1.029, 18.753], [3.808, 7.407, 19.162], [9.107, 6.136, 20.906], [2.27, 0.917, 18.84], [2.098, 6.141, 20.908], [3.854, 3.736, 22.917], [10.189, 5.962, 14.782], [0.265, 8.441, 17.487], [0.353, 7.547, 21.392], [5.598, 7.842, 17.198], [5.45, 6.281, 18.784], [3.632, 9.979, 15.661], [0.354, 8.984, 22.919], [7.353, 6.178, 22.859], [7.335, 2.143, 19.341], [2.103, 4.885, 22.49], [7.353, 2.3, 21.393], [0.396, 7.443, 19.275], [7.22, 10.124, 18.914], [0.354, 2.299, 21.391], [5.604, 3.419, 21.097], [8.704, 0.303, 14.698], [5.464, 2.631, 17.271], [0.355, 1.636, 19.185], [5.606, 0.893, 20.91], [9.104, 4.884, 22.491], [0.352, 0.924, 22.863], [0.438, 4.839, 18.826], [0.663, 8.375, 15.411], [6.356, 7.13, 14.213], [10.148, 10.28, 12.434], [7.665, 5.103, 15.105], [0.862, 0.402, 14.764], [2.125, 4.87, 16.478], [2.384, 1.994, 17.123], [2.478, 0.896, 15.512], [6.034, 5.386, 17.105], [8.49, 6.561, 14.207], [5.346, 6.366, 15.466], [9.977, 9.534, 14.226], [8.518, 8.272, 15.123], [1.78, 9.836, 17.684]]}, "structure_after_r2SCAN": {"cell_angstrom": [10.5, 10.5, 28.0], "elements": "O Si O O O O O O O O O O O Si Si Si O O Si Si O O O O Si Si O Si Si O Si O Si O O O O Si O Si Si O O O Si O O O O O Si O O O O O O O Si O Si O Si O O Si Si Si Si O O O O Hf O O O Hf O O O Hf O O Hf O O Hf Hf O O Hf O O O O Hf O O O O Hf Hf O Hf O Hf Hf O Hf O O O Hf O O Hf O O Hf O O O Hf Hf O Hf O O O O Hf Hf O O Hf O O O O O Hf O O O O O O O O O Nb O Nb Nb Nb O O", "tags": "10011000111011110011001000001110011011000111110101101001111000011100110012112122211122112221111112212122222121121222112122112111221221122111222111111111111111", "positions_angstrom": [[9.05, 10.013, 17.65], [8.002, 7.991, 5.967], [7.133, 3.147, 7.338], [7.802, 6.538, 9.352], [0.42, 4.766, 12.188], [8.863, 3.274, 5.43], [6.727, 7.056, 5.58], [1.797, 2.548, 8.417], [7.988, 6.551, 12.227], [3.038, 3.762, 12.251], [2.498, 5.878, 10.875], [3.029, 1.208, 6.503], [7.353, 9.057, 12.026], [6.362, 10.288, 11.717], [10.084, 3.507, 11.609], [2.042, 5.075, 12.216], [7.755, 9.486, 5.305], [6.931, 1.698, 5.081], [4.106, 3.098, 11.201], [3.589, 0.047, 11.584], [6.109, 5.636, 7.713], [7.339, 0.576, 7.442], [10.433, 3.487, 10.033], [2.779, 5.827, 8.319], [5.842, 5.8, 6.126], [6.678, 1.872, 8.208], [9.803, 2.257, 7.886], [6.895, 0.259, 5.883], [4.852, 9.288, 9.426], [2.229, 5.988, 13.52], [7.377, 1.139, 15.535], [10.271, 7.116, 8.098], [10.006, 3.238, 6.567], [2.088, 0.151, 12.202], [5.681, 3.319, 11.599], [5.298, 10.439, 5.885], [5.045, 5.898, 10.048], [7.111, 2.596, 11.288], [10.113, 4.796, 7.013], [2.876, 5.554, 6.719], [8.895, 7.682, 8.757], [7.164, 2.24, 9.697], [8.451, 3.426, 11.752], [5.985, 10.239, 10.12], [8.56, 8.01, 11.691], [0.336, 2.241, 12.3], [8.03, 8.326, 7.552], [3.75, 3.794, 9.782], [1.516, 6.285, 6.134], [3.832, 1.524, 10.971], [0.634, 0.766, 11.703], [4.183, 9.732, 8.051], [7.129, 1.161, 12.042], [0.881, 2.665, 5.918], [4.234, 6.1, 5.995], [9.187, 8.37, 10.213], [4.502, 4.789, 15.147], [3.617, 9.326, 10.496], [3.517, 5.393, 9.71], [3.01, 3.944, 6.526], [10.464, 6.344, 6.674], [6.355, 4.455, 5.311], [4.367, 0.51, 7.088], [6.632, 2.404, 14.919], [0.499, 0.92, 10.067], [6.199, 6.487, 9.072], [2.219, 2.569, 6.837], [7.271, 3.165, 5.725], [0.373, 2.247, 9.111], [5.656, 7.994, 8.978], [9.401, 7.14, 5.668], [5.075, 1.674, 7.991], [3.399, 7.477, 15.483], [8.738, 10.306, 22.439], [4.914, 10.234, 12.512], [9.661, 8.049, 12.923], [5.238, 8.842, 21.046], [8.862, 5.985, 18.754], [1.738, 1.065, 20.859], [1.739, 3.59, 21.047], [6.989, 1.099, 22.815], [7.185, 8.938, 17.406], [3.574, 5.055, 18.365], [7.954, 4.505, 17.96], [6.987, 7.723, 21.335], [3.487, 6.35, 22.807], [3.82, 10.411, 18.38], [3.256, 8.858, 17.187], [1.739, 10.307, 22.44], [3.49, 9.158, 22.867], [8.736, 1.059, 20.856], [5.252, 1.336, 18.697], [8.074, 1.972, 16.837], [8.728, 7.4, 17.299], [1.658, 7.424, 17.23], [6.957, 7.369, 19.175], [3.394, 3.759, 16.497], [3.489, 1.1, 22.81], [1.739, 8.84, 21.048], [3.042, 2.522, 14.805], [5.239, 6.316, 20.854], [1.771, 5.992, 18.669], [3.488, 2.475, 21.34], [8.738, 3.585, 21.051], [5.238, 5.059, 22.436], [6.985, 3.909, 22.865], [3.487, 7.726, 21.337], [6.864, 3.828, 16.395], [6.987, 9.157, 22.862], [1.383, 6.552, 15.181], [3.483, 2.268, 19.298], [-0.01, 3.906, 22.865], [6.55, 10.389, 16.157], [5.239, 10.308, 22.439], [8.74, 8.836, 21.047], [-0.014, 6.348, 22.815], [8.565, 1.213, 18.679], [3.459, 7.588, 19.126], [8.742, 6.309, 20.854], [1.894, 1.088, 18.784], [1.733, 6.314, 20.857], [3.489, 3.909, 22.865], [9.994, 6.081, 14.756], [-0.086, 8.575, 17.407], [-0.012, 7.72, 21.341], [5.244, 8.032, 17.183], [5.121, 6.469, 18.731], [3.345, 10.171, 15.648], [-0.011, 9.156, 22.867], [6.988, 6.35, 22.807], [6.974, 2.328, 19.292], [1.738, 5.058, 22.438], [6.987, 2.472, 21.341], [0.048, 7.618, 19.213], [6.814, 10.341, 18.777], [-0.011, 2.471, 21.339], [5.238, 3.592, 21.045], [8.516, 0.491, 14.582], [5.131, 2.817, 17.232], [-0.011, 1.814, 19.131], [5.241, 1.066, 20.858], [8.738, 5.057, 22.439], [-0.014, 1.097, 22.811], [0.104, 5.03, 18.767], [0.433, 8.537, 15.357], [6.191, 7.257, 14.298], [10.014, 10.319, 12.334], [7.531, 5.152, 15.023], [0.605, 0.534, 14.676], [1.834, 5.045, 16.436], [2.05, 2.152, 17.069], [2.179, 1.067, 15.45], [5.852, 5.644, 17.056], [8.297, 6.65, 14.164], [5.046, 6.558, 15.468], [9.746, 9.646, 14.139], [8.354, 8.42, 15.0], [1.422, 9.994, 17.641]]}, "run_times": ["melt and quench of 2 cells with the learned potential PET-MAD, 64 runs (158 atoms): 1,985 to 5,702 s each on 4 vCPUs (AMD EPYC, Intel Xeon).", "r²SCAN relaxation, 128 runs (158 atoms): 85 to 743 s each on 16 vCPUs (AMD EPYC, Intel Xeon).", "HSE06 single point, 4 runs (158 atoms): 402 to 542 s each on 16 vCPUs (AMD EPYC)."]}